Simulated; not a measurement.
{"formula": "BiRhF6", "space_group": "R-3", "property": "relaxed structure and formation energy", "method": {"name": "r²SCAN", "program": "dft", "known_error": "On oxides and halides in our tests, it missed measured formation enthalpies by 0.07 eV per atom and volumes by 1% on average. Its competing phases and elements may have used any of our builds. Put on one zero, their energies agreed within 0.13 meV per atom in nine of ten, but about one magnetic run in fifty ended in another state."}, "notes": ["A learned potential took the relaxation's first steps, and DFT finished it. No distortion of lower symmetry was looked for, except any that an order of spins or orbitals brings, so the crystal may be unstable against one.", "The values with spin–orbit coupling rest on a further run, with no atom moved. All the others leave it out. In our tests on four compounds of Pb, formation energies lay 0.12 eV per atom below measured enthalpies on average without the coupling, and 0.03 below with it.", "The hull is built from a list of measured and predicted phases of these elements, in the same method. Most of those were relaxed by a learned potential and then loosely by DFT, which in a few left the potential's cell as it was.", "In our tests the cohesive energies of 22 transition metals missed by 0.4 eV per atom on average, and a compound carries its elements' errors in proportion.", "Without spin–orbit coupling, which lowers free atoms of Tl, Pb, Bi and Po, the cohesive energy is too high.", "The formation energy is relative to rhombohedral Bi, fcc Rh and F₂ molecules.", "Our list of phases has no other structure of this formula, so none was compared.", "Without spin–orbit coupling, the gap in r²SCAN of a compound of Pb, Bi or Po can be far wider than the real one, as it is in PbTe and Bi₂Te₃.", "With spin–orbit coupling a gap in r²SCAN is usually too narrow, so it needn't be nearer the real one than the gap without."], "structure": {"cell": {"a": 5.232, "c": 14.912}, "sites": [["Bi", "3a", 0, 0, 0], ["Rh", "3b", 0, 0, 0.5], ["F", "18f", -0.0088, 0.3009, 0.5784]], "relaxed_in": "r²SCAN", "before_relaxation": {"source": "a calculated one from the Alexandria database", "space_group": "R-3", "cell": {"a": 5.4, "c": 14.971}, "sites": [["Bi", "3a", 0, 0, 0], ["Rh", "3b", 0, 0, 0.5], ["F", "18f", 0.0056, 0.3042, 0.5789]]}}, "values": {"formation_energy_eV_per_atom": -2.159, "energy_above_hull_meV_per_atom": 53, "cohesive_energy_eV_per_atom": 3.78, "band_gap_eV": 2.04, "gap_is_direct": false, "least_direct_gap_eV": 2.32, "density_g_per_cm3": 6.0, "volume_Å3_per_atom": 14.73, "magnetic_order": "none", "formation_energy_with_spin_orbit_eV_per_atom": -2.087, "band_gap_with_spin_orbit_eV": 1.84, "least_direct_gap_with_spin_orbit_eV": 2.11, "dimensions_of_bonding": 3, "is_polar": false, "nearest_neighbours_Å": {"Rh–F": 1.98, "Bi–F": 2.27}, "neighbours": {"Bi": "6 F at 2.27 Å [BiF₆ octahedron]", "Rh": "6 F at 1.98 Å [RhF₆ octahedron]", "F": "1 Rh at 1.98 Å and 1 Bi at 2.27 Å (Rh–F–Bi 134°)"}, "shortest_distances_of_other_pairs_Å": {"Bi–Rh": 3.91}, "lowest_mixture_of_other_formulas": [{"formula": "BiF3", "space_group": "Pnma", "share_of_atoms": 0.5, "formation_energy_eV_per_atom": -2.612, "structure_is_from": "the Materials Project"}, {"formula": "RhF3", "space_group": "R-3c", "share_of_atoms": 0.5, "formation_energy_eV_per_atom": -1.811, "structure_is_from": "the Materials Project"}], "energy_above_that_mixture_meV_per_atom": 53}, "notes_on_the_results": {"notes": ["Through its 6 F, Bi shares corners with 6 Rh. Through its 6 F, Rh shares corners with 6 Bi.", "No moments survive from a start with parallel spins.", "The band gap is indirect, from the zone-boundary point k = (0, 0.5, 1) to the zone-boundary point k = (0.5, 0, 0.5). The least direct gap lies at the zone-boundary point k = (0.5, 0, 0.5). Here k is in the reciprocal axes of the conventional cell."]}, "run_times": {"relaxation_and_ground_state": ["The learned potential PET-MAD, first guess at the structure, which DFT may not use (8 atoms): 20 s on 4 vCPUs (AMD EPYC).", "r²SCAN single point, 3 runs (8 atoms): from 5 s (4×4×4 k-mesh) to 10 s (7×7×7 k-mesh) on 4 vCPUs (AMD EPYC), summing to 25 s.", "r²SCAN relaxation (8 atoms, 98 k-points, 6 steps): 10 s on 4 vCPUs (AMD EPYC).", "r²SCAN single point with band energies, 2 runs (8 atoms, 98 k-points): 8 s (bands at 30 k-points) and 11 s (bands at 92 k-points) on 4 vCPUs (AMD EPYC).", "r²SCAN+SOC single point with band energies (8 atoms, 4×4×4 k-mesh, bands at 10 k-points): 14 s on 4 vCPUs (AMD EPYC).", "r²SCAN+SOC single point with band energies (8 atoms, 4×4×4 k-mesh, with a search for the band edges over many further k-points): 7 s on 16 vCPUs (AMD EPYC).", "Together these used 7.7 vCPU-minutes."]}}